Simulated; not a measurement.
{"formula": "IrSbAs", "space_group": "P2_1/c", "property": "point defect", "of": {"defect": "As vacancy"}, "method": {"name": "r²SCAN supercell at one k-point, searched from several starting structures in PBEsol, corrected for its size, and set against HSE06's band edges", "program": "VASP 6.6.1, with our DFT code for the band edges and the permittivity, and pydefect 0.10.1 for the correction"}, "notes": ["Charges from +3 to −3 were calculated, in a supercell of 48 atoms whose images lie 9.5 Å apart. There, at one mean-value k-point, away from Γ, VASP relaxed 14 defect structures with PBEsol, and then, with r²SCAN, the best at each charge that the defect held. A relaxation stops, often at its first step in the second functional, once it is predicted to gain under 4 meV more in the first or 8 meV in the second, and that gain is counted. One that runs out of steps may have up to 50 meV left. The size correction (after Kumagai and Oba) uses a static permittivity of 26 to 28 by axis.", "This method has missed carriers that trap themselves on low-spin Co in its oxides, so it may miss one on Ir here, and a level near a band edge may in truth be deeper."], "caution": "Some of these results are doubtful; see the notes after them.", "values": {"host_band_gap_eV": 1.27, "stable_charges": [0, -1], "further_charges_may_be_stable": true, "transition_levels": [{"charges": "0/-1", "above_valence_band_eV": 0.14, "below_conduction_band_eV": 1.14, "kind": "probably a shallow acceptor"}], "formation_energy_with_fermi_level_at_valence_band_top_eV": {"0": 2.8, "-1": 2.93}, "formation_energy_with_fermi_level_in_mid_gap_eV": 2.3, "growth_for_these_energies": {"favours_the_defect": "most", "chemical_potentials_from_elements_at_0_K_eV": {"As": -0.92}, "in_equilibrium_with": ["elemental Ir", "solid IrSb₂ from the Materials Project"]}, "opposite_growth": {"chemical_potentials_from_elements_at_0_K_eV": {"As": -0.28}, "in_equilibrium_with": ["solid IrAs₃ from the Materials Project", "solid IrSb₃ from the Materials Project"], "adds_to_formation_energy_eV": 0.64}, "unpaired_electrons": {"0": 1, "-1": 0}}, "structure": {"cell": {"a": 6.383, "b": 6.344, "c": 6.442, "beta": 113.64}, "sites": [["Ir", "4e", 0.2153, 0.008, 0.204], ["Sb", "4e", 0.3459, 0.6276, 0.1301], ["As", "4e", 0.1524, 0.136, 0.8226]], "relaxed_in": "r²SCAN", "starting_structure": "a calculated one from the Alexandria database"}, "ground_state": {"method": "r²SCAN", "program": "our DFT code", "energy_above_hull_meV_per_atom": 0, "magnetic_order": "none"}, "notes_on_the_results": {"notes": ["Aligned by the mean electrostatic potential, HSE06's valence-band top lies 0.18 eV below r²SCAN's, and its conduction-band bottom 0.14 eV above r²SCAN's, whose gap is 0.95 eV with the supercell's settings. These values leave out spin–orbit coupling, which narrows the ground state's gap by 0.05 eV. Unless it is said below, a deep level stays put while those edges move, so its depth changes by that edge's shift.", "At a charge of 0 the hole has a wide orbital made of the band's own states, so that hole's energy is counted from the valence-band top, and moves with it from r²SCAN to HSE06.", "At a charge of 0, with one unpaired electron and 49% of the atoms' spin on two Ir and one As, its 3 nearest Ir (at first 2.46 Å away) move about 0.1 Å outwards, and its nearest Sb (at first 2.66 Å away) moves about 0.35 Å inwards. At a charge of −1, its 3 nearest Ir (at first 2.46 Å away) move about 0.15 Å outwards, and its nearest Sb (at first 2.66 Å away) moves about 0.4 Å inwards.", "These further numbers aren't settled. A state at a charge of +1 isn't counted, since a carrier is too loosely held for this method to be trusted on its energy. A state at a charge of −2 isn't counted, since some of the charge is in a band. If they are counted, then by r²SCAN's own states, at +1, 0, −1, −2 and −3, (+1/0) lies 0.03 eV above the valence-band top, and (−1/−2) lies 0.03 eV below the conduction-band bottom. A carrier in a wide orbital is counted from its band edge there, and moves with it from r²SCAN to HSE06. The energy of so spread an electron depends on the cell. At its one k-point, the perfect crystal's lowest empty level lies 0.09 eV above the conduction-band bottom. The energy of so spread a hole depends on the cell. At its one k-point, the perfect crystal's highest filled level lies 0.18 eV below the valence-band top.", "The level (0/−1) is probably shallow, since nearly all of its depth is the correction for the cell's size.", "The remaining notes are on the crystal's structure and ground state.", "Without spin–orbit coupling, a narrow gap in r²SCAN of a compound of Sb, Te, Hg or Tl can be too wide as well as too narrow."], "on_the_method": {"known_error": "This sort of defect wasn't checked systematically, but donors' levels deeper than 0.1 eV were 0.4 eV from measured ones on average, and anion vacancies' 0.6 eV; formation energies were 0.5 eV off for Schottky and Frenkel pairs, nearly all in halides, and a like calculation of neutral oxygen vacancies was 0.8 eV off."}}, "run_times": {"this_property": ["Our DFT code, r²SCAN single point (12 atoms, 40 k-points): 13 s on 4 vCPUs (AMD EPYC).", "Our DFT code, HSE06 single point with band energies (12 atoms, 72 k-points, bands at 5 k-points): 4.0 min on 16 vCPUs (AMD EPYC).", "Our DFT code, r²SCAN single point with band energies (12 atoms, 80 k-points, bands at 4 k-points): 13 s on 4 vCPUs (AMD EPYC).", "Our DFT code, r²SCAN DFPT Γ-point phonons, permittivity and Born charges with their ground state (12 atoms, 96 k-points, 490-point k-mesh for the density and further k-points of its own for the field's response): 3.8 min on 16 vCPUs (AMD EPYC).", "pydefect, finite-size charge corrections, 16 runs: 2 to 3 s each on 4 vCPUs, summing to 34 s.", "Its runs, timed or not, include those on the perfect crystal, and any on an element, but not those behind its hull of competing phases."]}}